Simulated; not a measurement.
{"formula": "MgMnGa2O6", "space_group": "R3", "property": "surface energy and band edges", "of": {"face": "(1 0 -1 7)", "terminations": ["O, with Mg (out of MgGa) at 0.37 Å, O at 0.48 Å and Mn at 1.11 Å beneath it as cut", "O, with Ga (out of MgGa) at 0.42 Å, O at 0.52 Å and GaO at 1.19 Å beneath it as cut"]}, "method": {"name": "r²SCAN+U (U = 1.7 eV on Mn) on a slab, with HSE06 for the band edges that are marked so", "program": "dft", "known_error": "Magnets with a gap are untested, and on ten faces of other crystals ionisation energies were on average 0.8 eV too low in r²SCAN and 0.4 eV off in HSE06, and up to 1.7 and 1.1 too low. No slab in those tests had a U."}, "notes": ["The slab was started in the crystal's magnetic order, and no other was tried at the face.", "The band edges are the crystal's own, and leave out the face's states in the gap, which either side may hold.", "The moments are sizes, for each element's outermost atoms, however deep those lie. Each is within a sphere whose radius is about 0.4 of its atom's shortest bond, so a change in that bond at the face changes the value by that alone.", "The cut isn't flat, but goes round some atoms.", "The cut breaks 12.8 Ga–O (1.92 to 2.10 Å), 10.9 Mg–O (2.00 to 2.15 Å) and 1.8 Mn–O (1.91 Å) bonds per nm², for the two new faces together.", "The slab's two sides differ, so its energy and stress are their means, and any pair of numbers is in the order of the terminations.", "With a U, the d or f electrons at a face may have several states, and no other was sought.", "The slab is bare and stoichiometric. A learned potential (PET-OMat) chose its cut and starting positions, from which r²SCAN+U relaxed it, with its middle held. A reconstruction may have been missed.", "The remaining notes are on the crystal's structure and ground state.", "In our tests on oxides, the gap in r²SCAN with a U missed measured ones by 0.5 eV on average, and was about as often too wide as too narrow.", "r²SCAN+U can choose the wrong magnetic order, or give one to a crystal that really has none."], "structure": {"cell": {"a": 4.978, "c": 13.484}, "sites": [["Mg", "3a", 0, 0, 0], ["Mn", "3a", 0, 0, 0.4882], ["Ga", "3a", 0, 0, 0.2841], ["Ga", "3a", 0, 0, 0.7919], ["O", "9b", 0.0125, 0.7137, 0.3967], ["O", "9b", 0.0241, 0.3459, 0.5581]], "relaxed_in": "r²SCAN+U (U = 1.7 eV on Mn)", "starting_structure": "a calculated one from the Alexandria database", "slab": {"atoms": 100, "thickness_A": 17.6, "surface_cell": {"a": 4.98, "b": 11.29, "gamma": 102.7}}}, "values": {"mean_surface_energy_J_per_m2": 1.4, "ionisation_energy_eV": [7.35, 8.02], "electron_affinity_eV": [4.43, 5.1], "ionisation_energy_hse06_eV": [8.11, 8.79], "electron_affinity_hse06_eV": [3.99, 4.67], "filled_surface_states_above_valence_top_eV": 1.17, "empty_surface_states_below_conduction_bottom_eV": 0.51, "mean_tensile_surface_stress_averaged_over_directions_N_per_m": 0.9, "outer_atoms_move_out_from_slab_middle_A": [{"O": -0.09}, {"O": -0.13}], "moment_within_spheres_of_topmost_atoms_μB": [{"Mn": 2.47}, {"Mn": 2.46}], "their_moment_within_spheres_in_the_crystal_μB": [{"Mn": 2.65}, {"Mn": 2.65}]}, "ground_state": {"method": "r²SCAN+U", "program": "dft", "energy_above_hull_meV_per_atom": 26, "magnetic_order": "antiferromagnetic"}, "run_times": {"this_property": ["The learned potential PET-OMat, first guess at the structure, which DFT may not use (20 atoms): 10 s on 4 vCPUs (AMD EPYC).", "The learned potential PET-OMat, screening and relaxations of candidate slabs, 8 runs: from 14 s (at most 96 atoms) to 4.4 min (at most 200 atoms, 6 faces) on 16 vCPUs, summing to 16 min.", "r²SCAN+U single point, 31 runs (spin-polarised): from 11 s (20 atoms, 90 k-points) to 43 min (100 atoms, 77 k-points, cell with vacuum) on 16 vCPUs, summing to 2.9 h.", "r²SCAN+U relaxation in a fixed cell, 6 runs (spin-polarised, cell with vacuum): from 64 s (60 atoms, 8 k-points, 6 steps) to 15 min (160 atoms, 9 k-points, 7 steps) on 16 vCPUs, summing to 24 min.", "r²SCAN+U single point with band energies, 4 runs (spin-polarised): from 18 s (20 atoms, 48 k-points, bands at 1 k-point) to 12 min (100 atoms, 24 k-points, bands at 29 k-points, cell with vacuum) on 16 vCPUs (Intel Xeon), summing to 30 min.", "HSE06 single point with band energies (20 atoms, 48 k-points, bands at 7 k-points, spin-polarised): 1.9 min on 16 vCPUs (Intel Xeon).", "HSE06 single point, 3 runs (spin-polarised, cell with vacuum): from 4.5 min (60 atoms, 6 k-points) to 11 min (100 atoms, 4 k-points) on 16 vCPUs, summing to 20 min.", "Together these used 71 vCPU-hours.", "These runs were for 6 cuts of its faces together."]}}